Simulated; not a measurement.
{"material": "amorphous Al₆₉Y₃₁ oxide", "family": "silicate glasses and oxynitrides", "design": {"base": "Al", "second": "Y", "second_percent": 31, "third": null, "third_percent": 0, "fourth": null, "fourth_percent": 0, "nitrogen": 0}, "nominal_atomic_percent": {"Al": 27.6, "O": 60.0, "Y": 12.4}, "method": "The learned potential PET-MAD-S 1.6 cooled 6 melts of about 100 atoms (starting temperature 3200 to 4100 K) at 70 to 89 K/ps, with its pressure corrected to DFT's, to 45% of their starting temperature, and then to 300 K in a few ps. r²SCAN+rVV10 then relaxed each glass's atoms and volume at 0 K. Springs kept the hot anions from pairing. So fast a quench leaves more disorder than a real glass has, and the composition may really crystallise or unmix. VASP then calculated the cells in r²SCAN+rVV10 at one k-point, without spin. A cell counts as relaxed if no force is over 0.15 eV/Å. A learned potential proposes how the ions follow a strain or a field, and directions in which it slides are pinned. That can leave one cell's modulus a fifth too high. The moduli are Voigt's averages, an upper bound. Neighbours are counted within 1.32 times the cation's usual distance to its three nearest anions, and their means are over the cations. The mean bond length averages each kind of bond's median. The formation energy is from the elements' crystals and molecules, whose runs had their own cutoff and k-meshes, with no correction. The electrons' responses are plain r²SCAN's. The spectrum is of independent electrons on a finer mesh, with the empty bands raised by HSE06's shift. Tauc's line is fitted where α is 30,000 to 200,000 per cm, and no gap is given where it ends well below the cells' lowest transitions. The index is at 633 nm, from ε∞ in a finite field, with that spectrum's dispersion.", "check_against_measurements": {"summary": "Against measurements on dense films and bulk glasses of oxides and oxynitrides, this method's mean error, and its root-mean-square error in a change, were: density 1% low and 5% (45 cases); Young's modulus 18% low and 21% (29 cases); index 1% high and 3% (34 cases); dielectric constant κ 3% low and 37% (76 cases); Tauc gap 13% low and 23% (31 cases, and 1 with no value). Over amorphous materials of all sorts, they were 1% high and 2% for 50 bond lengths, and 1% high and 13% for 53 coordination numbers. No formation energy or thermal conductivity was compared.", "properties": {"density": {"bar": "met", "least_change_taken_as_resolved": "12%"}, "Young's modulus": {"bar": "missed, with an error in a change of 21% (23% among films), against a bar of 11% and 64% for predicting no change", "least_change_taken_as_resolved": "26%"}, "refractive index": {"bar": "missed, with an error in a change of 4.1% among films, against a bar of 3.5% and 19% for predicting no change", "least_change_taken_as_resolved": "7%"}, "dielectric constant κ": {"bar": "missed, with an error in a change of 37% (45% among films), against a bar of 15% and 90% for predicting no change", "least_change_taken_as_resolved": "45%"}, "Tauc gap": {"bar": "missed, with an error in a change of 23%, against a bar of 9% and 39% for predicting no change", "least_change_taken_as_resolved": "26%"}, "mean bond length": {"bar": "missed, with an error in a change of 2.7% among films, against a bar of 2% and 22% for predicting no change", "least_change_taken_as_resolved": "4%"}, "mean coordination number": {"bar": "missed, with an error in a change of 13% (15% among films), against a bar of 10% and 69% for predicting no change", "least_change_taken_as_resolved": "17%"}}}, "density_g_per_cm3": {"mean": 3.843, "standard_error": 0.038, "cells": 6}, "youngs_modulus_gpa": {"mean": 118.338, "standard_error": 3.839, "cells": 6}, "refractive_index": {"mean": 1.781, "standard_error": 0.007, "cells": 4}, "static_dielectric_constant": {"mean": 12.708, "standard_error": 0.634, "cells": 4}, "tauc_gap_ev": {"mean": 5.734, "standard_error": 0.065, "cells": 4}, "mean_coordination": {"mean": 5.029, "standard_error": 0.055, "cells": 6}, "mean_bond_length_angstrom": {"mean": 2.001, "standard_error": 0.007, "cells": 6}, "formation_energy_ev_per_atom": {"mean": -3.422, "standard_error": 0.006, "cells": 6}, "reuss_lower_bound_on_youngs_modulus_gpa": 106.07, "neighbours": {"Al": {"O": {"number": 4.355, "median_distance_angstrom": 1.786}}, "O": {"Al": {"number": 2.008, "median_distance_angstrom": 1.786}, "Y": {"number": 1.344, "median_distance_angstrom": 2.323}}, "Y": {"O": {"number": 6.541, "median_distance_angstrom": 2.323}}}, "spectrum": {"note": "Near and below the gap it includes the defect states that so fast a quench leaves.", "photon_energy_ev": [4.7, 5.2, 5.7, 6.2, 6.7, 7.2, 7.7, 8.2, 8.7], "epsilon_2": [0.0, 0.005, 0.037, 0.131, 0.355, 0.82, 1.37, 2.16, 2.706]}, "notes_on_the_results": {"remarks": ["HSE06's highest filled and lowest empty levels at Γ, which may be a defect's, lie 5.09, 5.44, 5.23, 5.37 eV apart in the cells. It puts the six levels on each side of the gap 1.14 eV further apart, on average, than r²SCAN does.", "Tauc's line is fitted to the cells' mean r²SCAN spectrum of independent electrons, raised by that much, where α is 30,000 to 200,000 cm⁻¹. α first reaches 10,000 cm⁻¹ at 5.80 eV and 100,000 cm⁻¹ at 7.05 eV.", "The cells' own indices are 1.778, 1.793, 1.763, 1.790, and those cells' mean density is 3.877 g/cm³."]}, "run_times": ["melt and quench on the learned potential PET-MAD-S 1.6 (with VASP's single points, to correct its pressure), 5 runs (100 atoms): 6,288 to 6,610 s each on 4 vCPUs (AMD EPYC).", "r²SCAN+rVV10 relaxation in VASP, 6 runs (100 atoms): 213 to 367 s each on 16 vCPUs (Intel Xeon).", "r²SCAN response to a field in VASP, 4 runs (100 atoms): 639 to 1,488 s each on 16 vCPUs (AMD EPYC, Intel Xeon).", "r²SCAN+rVV10 force constants in VASP, 4 runs (100 atoms): 425 to 696 s each on 16 vCPUs (AMD EPYC).", "r²SCAN+rVV10 elastic constants in VASP, 6 runs (100 atoms): 572 to 1,170 s each on 16 vCPUs (AMD EPYC, Intel Xeon).", "HSE06 levels in VASP, 4 runs (100 atoms): 166 to 204 s each on 16 vCPUs (AMD EPYC, Intel Xeon).", "r²SCAN optical spectrum in VASP, 4 runs (100 atoms): 491 to 944 s each on 16 vCPUs (Intel Xeon).", "melt and quench on the learned potential PET-MAD-S 1.6 (100 atoms): 6,964 s on 4 vCPUs (AMD EPYC)."]}